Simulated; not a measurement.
{"formula": "ZnP2O6", "space_group": "C2/c", "property": "relaxed structure and formation energy", "method": {"name": "r²SCAN", "program": "dft", "known_error": "On oxides and halides in our tests, it missed measured formation enthalpies by 0.07 eV per atom and volumes by 1% on average. Its competing phases and elements may have used any of our builds. Put on one zero, their energies agreed within 0.13 meV per atom in nine of ten, but about one magnetic run in fifty ended in another state."}, "notes": ["The hull is built from a list of measured and predicted phases of these elements, in the same method. Most of those were relaxed by a learned potential and then loosely by DFT, which in a few left the potential's cell as it was.", "A label such as O1 counts that element's sites, in the structure's order.", "The formation energy is relative to hcp Zn, black P (measured enthalpies usually start from red P or else from white P, which lies higher) and O₂ molecules.", "The gap in r²SCAN is typically 20 to 30% too narrow, by our tests."], "caution": "Some of these results are doubtful; see the notes after them.", "values": {"formation_energy_eV_per_atom": -2.219, "energy_above_hull_meV_per_atom": 0, "cohesive_energy_eV_per_atom": 5.03, "band_gap_eV": 5.71, "gap_is_direct": false, "least_direct_gap_eV": 5.77, "density_g_per_cm3": 3.63, "volume_Å3_per_atom": 11.36, "magnetic_order": "none", "dimensions_of_bonding": 3, "is_polar": false, "nearest_neighbours_Å": {"P–O": 1.48, "Zn–O": 2.01}, "neighbours": {"Zn": "6 O (2 at 2.01, 2 at 2.05 and 2 at 2.22 Å) [ZnO₆ octahedron, uneven bonds, angles 81 to 103°]", "P": "4 O (1 at 1.48, 1 at 1.50 and 2 at 1.60 Å)", "O1": "1 P at 1.48 Å and 1 Zn at 2.01 Å (P–O–Zn 146°)", "O2": "1 P at 1.50 Å and 2 Zn at 2.05 and 2.22 Å", "O3": "2 P at 1.60 Å (135° apart)"}, "shortest_distances_of_other_pairs_Å": {"Zn–Zn": 3.24}, "lowest_mixture_of_other_formulas": [{"formula": "ZnP4O11", "space_group": "P2_1/c", "share_of_atoms": 0.593, "formation_energy_eV_per_atom": -2.181, "structure_is_from": "the Materials Project"}, {"formula": "Zn2P2O7", "space_group": "Pbcm", "share_of_atoms": 0.407, "formation_energy_eV_per_atom": -2.188, "structure_is_from": "the Materials Project"}], "energy_above_that_mixture_meV_per_atom": -35}, "measured": ["Measured at an unlisted temperature: a = 9.734 Å, b = 8.889 Å, c = 4.963 Å and β = 108.49° (Acta Crystallographica C 39, 25, 1983; COD 1007095). The relaxed volume is 0.4% larger. In the measured cell, the relaxed fractional coordinates put every atom within 0.02 Å of its measured place.", "Measured on Zn(PO3)2 (amorphous): density 2.88 g/cm³ (melt-quenched glass).", "Measured on Zn(PO3)2 (phase not stated): formation enthalpy -497.9 kcal/mol, or -2.399 eV/atom (single crystal, 298.15 K).", "Measured on Zn(PO3)2 (phase not stated): formation enthalpy -497.9 kcal/mol (single crystal, 298.15 K).", "Measured: volume 11.31 Å³/atom (diffraction)."], "structure": {"cell": {"a": 9.752, "b": 8.875, "c": 4.982, "beta": 108.44}, "sites": [["Zn", "4e", 0, 0.1171, 0.25], ["P", "8f", 0.2132, 0.4102, 0.2411], ["O", "8f", 0.1496, 0.2571, 0.1912], ["O", "8f", 0.125, 0.0733, 0.6577], ["O", "8f", 0.148, 0.494, 0.4585]], "relaxed_in": "r²SCAN", "before_relaxation": {"source": "a calculated one from the Alexandria database", "space_group": "C2/c", "cell": {"a": 10.727, "b": 10.822, "c": 4.785, "beta": 115.4}, "sites": [["Zn", "4e", 0, 0.2038, 0.25], ["P", "8f", 0.2175, 0.4166, 0.2894], ["O", "8f", 0.1248, 0.3082, 0.1452], ["O", "8f", 0.1291, 0.1004, 0.5855], ["O", "8f", 0.1727, 0.4703, 0.547]]}}, "notes_on_the_results": {"notes": ["DFT reaches this structure both by itself and after a learned potential has taken the relaxation's first steps. No distortion of lower symmetry was looked for, except any that an order of spins or orbitals brings, so the crystal may be unstable against one.", "The crystal's relaxation moved far from the starting structure.", "Through its 6 O, Zn shares edges with 2 Zn, and corners with 6 P. Through its 4 O, P shares corners with 3 Zn and 2 P (P–O–P 135°).", "The Zn₂P₂O₇ in the mixture lies 3 meV per atom below a measured form, which is in space group C2/c (COD 2310787).", "Another structure of this formula, a measured one (COD 2013738) in space group Cc, lies 15 meV per atom above the crystal.", "The relaxed crystal is itself among the listed phases, one from the Materials Project, and the Materials Project or the COD lists a sample in its space group.", "No moments survive from a start with parallel spins.", "The band gap is indirect, from a point near k = (0.63, 0, −0.05) to Γ. The least direct gap lies at Γ. Here k is in the reciprocal axes of the conventional cell."]}, "run_times": {"relaxation_and_ground_state": ["The learned potential PET-MAD, first guess at the structure, which DFT may not use (18 atoms): 19 s on 4 vCPUs (AMD EPYC).", "r²SCAN single point, 2 runs (18 atoms, spin-polarised): 14 s (48 k-points) and 16 s (45 k-points) on 4 vCPUs (AMD EPYC).", "r²SCAN single point (18 atoms, 196 k-points): 8 s on 16 vCPUs (AMD EPYC).", "r²SCAN relaxation (18 atoms, 48 k-points, 8 steps): 8 s on 16 vCPUs (AMD EPYC).", "r²SCAN relaxation, 2 runs (18 atoms): 10 s (32 k-points, 3 steps) and 23 s (24 k-points, 13 steps) on 4 vCPUs (AMD EPYC).", "r²SCAN single point with band energies (18 atoms, 48 k-points, bands at 106 k-points): 9 s on 16 vCPUs (AMD EPYC).", "r²SCAN single point with band energies, 2 runs (18 atoms, 48 k-points): 10 s (bands at 10 k-points) and 11 s (bands at 30 k-points) on 4 vCPUs (AMD EPYC).", "Together these used 14 vCPU-minutes."]}}